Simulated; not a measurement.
{"formula": "C10H14CoN4O8", "space_group": "P-1", "property": "orbital make-up of the electronic states", "method": {"name": "r²SCAN+rVV10, with Löwdin's projections of the states", "program": "our DFT code", "known_error": "In our tests on 61 crystals, our DFT code and VASP agreed within 0.05 eV on a centre and 1 point on a share nine times in ten, but another choice of orbitals often changes a share by 10 to 60% of itself, and typically moves a centre by 0.1 eV, or by 0.3 for an early metal's d and 0.7 for a metal's p."}, "notes": ["Our DFT code projects the states on free atoms' orbitals, made orthogonal by Löwdin's method, and our own script averages over energy, so counts and shares are approximate.", "A shell's centre is the mean energy of the middle 80% of its filled states, over all its element's atoms, and its marks are the means around their 10% and 90% points. Its count includes its share of the bonds, so a formally empty shell has one too.", "What a shell has below the lowest energy that is counted, as in the 2s bands of N, O and F, is left out, so its count can be short.", "Energies are from the valence-band top, and states are counted down to −12 eV. A shell may have gaps between its marks, so its centre is a mean and needn't be a level. Weight in a distant band can pull a mark far out, and the centre too.", "The shares of the highest filled and the lowest empty state are means over any states that are degenerate with them. Those within 0.3 eV can differ, since a flatter band nearby can outweigh that state.", "The rest of the states lies in shells that aren't named, such as most elements' outer s, or in no orbital, as between the atoms. Most metals' empty p shells aren't projected on, so their neighbours' counts and shares take in part of that weight.", "The remaining notes are on the crystal's structure and ground state.", "Without a U, the gap in r²SCAN+rVV10 of a compound with moments on an open d shell can be several times too narrow.", "r²SCAN+rVV10 can choose the wrong magnetic order, or give one to a crystal that really has none."], "caution": "The crystal's structure or ground state is in some doubt; see the notes after the results.", "structure": {"cell": {"a": 5.379, "b": 6.984, "c": 9.379, "alpha": 82.47, "beta": 89.75, "gamma": 71.52}, "sites": [["Co", "1a", 0, 0, 0], ["C", "2i", 0.1277, 0.179, 0.7296], ["C", "2i", 0.1488, 0.6904, 0.2476], ["C", "2i", 0.2858, 0.517, 0.3391], ["C", "2i", 0.4619, 0.5862, 0.6982], ["C", "2i", 0.4977, 0.3496, 0.8959], ["O", "2i", 0.1051, 0.2084, 0.1123], ["O", "2i", 0.2322, 0.2183, 0.6146], ["O", "2i", 0.2348, 0.0397, 0.831], ["O", "2i", 0.2463, 0.0115, 0.3797], ["N", "2i", 0.2561, 0.7551, 0.1291], ["N", "2i", 0.3533, 0.5186, 0.8145], ["H", "2i", 0.0562, 0.6816, 0.8683], ["H", "2i", 0.1745, 0.1393, 0.2099], ["H", "2i", 0.2001, 0.4633, 0.4344], ["H", "2i", 0.2226, 0.089, 0.4607], ["H", "2i", 0.3425, 0.7262, 0.6341], ["H", "2i", 0.4343, 0.9335, 0.3814], ["H", "2i", 0.409, 0.2923, 0.9892]], "relaxed_in": "r²SCAN+rVV10", "starting_structure": "a measured one from the Crystallography Open Database"}, "values": {"filled_shells": {"Co 3d": {"electrons_per_atom": 7.2, "centre_eV": -1.75, "lower_mark_eV": -5.0, "upper_mark_eV": -0.1}, "C 2p": {"electrons_per_atom": 2.2, "centre_eV": -6.31, "lower_mark_eV": -9.6, "upper_mark_eV": -2.8}, "O 2p": {"electrons_per_atom": 4.9, "centre_eV": -4.7, "lower_mark_eV": -8.6, "upper_mark_eV": -2.3}, "N 2p": {"electrons_per_atom": 3.3, "centre_eV": -5.14, "lower_mark_eV": -9.1, "upper_mark_eV": -2.5}, "H 1s": {"electrons_per_atom": 0.5, "centre_eV": -7.46, "lower_mark_eV": -9.5, "upper_mark_eV": -4.4}}, "shares_within_0.3_eV_of_the_valence_band_top_percent": {"Co 3d": 77, "O 2p": 8, "N 2p": 7, "C 2p": 4, "the rest": 4}, "shares_within_0.3_eV_of_the_conduction_band_bottom_percent": {"C 2p": 55, "N 2p": 27, "O 2p": 13, "Co 3d": 1, "H 1s": 1, "the rest": 4}, "shares_of_the_highest_filled_state_percent": {"Co 3d": 88, "C 2p": 7, "O 2p": 4, "the rest": 1}, "shares_of_the_lowest_empty_state_percent": {"C 2p": 56, "N 2p": 25, "O 2p": 13, "H 1s": 1, "the rest": 4}, "other_spins_edge_below_the_valence_band_top_eV": 0.17, "other_spins_edge_above_the_conduction_band_bottom_eV": 0.01, "top_and_bottom_have_opposite_spins": false}, "ground_state": {"method": "r²SCAN+rVV10", "program": "our DFT code", "energy_above_hull_meV_per_atom": 157, "magnetic_order": "ferromagnetic", "kind_of_order_is_decided_in_this_method": false}, "notes_on_the_results": {"notes": ["The remaining notes are on the crystal's structure and ground state.", "Its volume ends 6% smaller than in the measured structure from which it began. The calculation leaves out thermal and zero-point expansion.", "The magnetic order is undecided, since the lowest states are too close to rank with confidence."]}, "run_times": {"this_property": ["Our DFT code, r²SCAN+rVV10 single point with density of states (37 atoms, 60 k-points, 594-point k-mesh for the density of states, spin-polarised): 4.9 min on 16 vCPUs (Intel Xeon)."]}}